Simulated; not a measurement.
{"formula": "Mn2P2O7", "space_group": "P2_1/c", "property": "band gap", "method": {"name": "HSE06, without phonons or spin–orbit coupling", "program": "dft"}, "notes": ["Whether the gap is direct is judged in the zone of the magnetic cell, which is twice as large as the crystal's primitive cell and folds its bands.", "Excitations within a partly filled d shell can absorb light far below this gap.", "The remaining notes are on the crystal's structure and ground state.", "r²SCAN+U can choose the wrong magnetic order, or give one to a crystal that really has none."], "structure": {"cell": {"a": 4.547, "b": 10.328, "c": 5.407, "beta": 97.12}, "sites": [["Mn", "4e", 0.3975, 0.1534, 0.5899], ["P", "4e", 0.1418, 0.6103, 0.35], ["O", "2a", 0, 0, 0], ["O", "4e", 0.1133, 0.1977, 0.2533], ["O", "4e", 0.2878, 0.5442, 0.1438], ["O", "4e", 0.3703, 0.6781, 0.5357]], "relaxed_in": "r²SCAN+U (U = 1.7 eV on Mn)", "starting_structure": "a calculated one from the Alexandria database"}, "values": {"band_gap_eV": 5.14, "gap_type": "direct", "least_direct_gap_eV": 5.14, "sizes_of_the_largest_moments_within_atomic_spheres_μB": {"Mn": 4.26}}, "ground_state": {"method": "r²SCAN+U", "program": "dft", "energy_above_hull_meV_per_atom": 0, "band_gap_eV": 4.06, "magnetic_order": "antiferromagnetic"}, "notes_on_the_results": {"on_the_method": {"known_error": "We have no test on such salts of divalent manganese, and in our tests on ten ionic halides without moments, to which it gave 4 to 6 eV, HSE06 was 1.1 to 2.6 eV narrower than the measured band gap."}}, "run_times": {"this_property": ["HSE06 single point with band energies (44 atoms, 12 k-points, bands at 6 k-points, spin-polarised): 81 s on 16 vCPUs (AMD EPYC)."]}}